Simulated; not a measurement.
{"formula": "ScWO4", "space_group": "Cmmm", "property": "band gap and magnetic moments under pressure", "method": {"name": "r²SCAN+U (U = 3 eV on W), from cells of slightly less and more volume with the shape and atoms relaxed, at 0 K", "program": "dft", "known_error": "In our tests of r²SCAN on nine mostly stiff crystals without moments, the gap's dE/d ln V was on average 1.0 eV from the measured one and its dE/dP 7 meV per GPa, though a soft crystal's error per GPa can be many times that, and those tests say nothing of a magnet's slopes."}, "notes": ["The slopes leave out spin–orbit coupling, which can change them.", "The remaining notes are on the crystal's structure and ground state.", "The gap in r²SCAN+U may be too narrow, but a U on Mo or W can also open a gap in a crystal that is really a metal.", "The magnetic orders were compared without spin–orbit coupling, which is strong on W, and can change which is lowest.", "r²SCAN+U can choose the wrong magnetic order, or give one to a crystal that really has none.", "A U can give moments to a compound with one d electron that really has none, as it does the metal SrVO₃, and VO₂, whose ions really pair."], "caution": "Some of these results are doubtful; see the notes after them.", "values": {"gap_slope_with_pressure_meV_per_GPa": -0.4, "gap_slope_with_log_volume_eV": 0.09, "least_direct_gap_slope_with_log_volume_eV": -0.04, "log_moment_slope_with_log_volume": 0.17, "hydrostatic_bulk_modulus_GPa": 214}, "structure": {"cell": {"a": 6.546, "b": 6.709, "c": 3.197}, "sites": [["Sc", "2a", 0, 0, 0], ["W", "2c", 0.5, 0, 0.5], ["O", "4h", 0.2096, 0, 0.5], ["O", "4i", 0, 0.3135, 0]], "relaxed_in": "r²SCAN+U (U = 3 eV on W)", "starting_structure": "a calculated one, made by putting other elements into a structure from the Materials Project or the Crystallography Open Database and relaxing it with the learned potential PET-OMat"}, "ground_state": {"method": "r²SCAN+U", "program": "dft", "energy_above_hull_meV_per_atom": 0, "band_gap_eV": 1.73, "band_gap_with_spin_orbit_eV": 1.75, "magnetic_order": "antiferromagnetic"}, "notes_on_the_results": {"notes": ["With 2% less and more volume (steps of 0.02 in ln V), and the shape and atoms relaxed, in the same magnetic order, the pressure changes by +4.47 and −4.07 GPa, which is a bulk modulus of 214 GPa. Each 1% of volume changes a by 0.34%, b by 0.46% and c by 0.20%.", "The r²SCAN+U gap changes by −4 meV when squeezed and by 0 meV when stretched, so dE/d ln V is 0.09 eV and dE/dP is −0.4 meV per GPa. The two sides differ, so that slope is rough.", "The least direct gap changes by 0 meV when squeezed and by −2 meV when stretched, so its dE/d ln V is −0.04 eV and its dE/dP is 0.2 meV per GPa. The two sides differ, so that slope is rough.", "The integral of the spin density's size, which is 0.19 μB per atom, changes by −0.34% when squeezed and by +0.34% when stretched, so d ln m/d ln V is 0.17.", "A slope of under 1 eV in the volume is within the method's error, so even its sign is unsure.", "The remaining notes are on the crystal's structure and ground state.", "A U works against bonds between atoms of Mo or W, and favours moments in their place: in our tests with r²SCAN, it removed the pairs of MoO₂'s measured structure, and took the real La₂Mo₂O₇ from 9 to 67 meV per atom above the hull. Here such atoms have moments and lie near enough to bond, so those moments, the structure and any gap may be false, and the crystal may seem more stable than it is."]}, "run_times": {"this_property": ["r²SCAN+U relaxation in a fixed cell, 6 runs (24 atoms, 128 k-points, spin-polarised): from 21 s (1 step) to 2.0 min (5 steps) on 16 vCPUs, summing to 5.7 min.", "r²SCAN+U single point with band energies, 3 runs (24 atoms, 128 k-points, bands at 35 k-points, spin-polarised): 22 to 35 s each on 16 vCPUs (AMD EPYC), summing to 83 s.", "Together these used 1.9 vCPU-hours."]}}